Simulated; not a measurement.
{"title": "Co-reactant's ligand exchange, on α-cristobalite SiO₂(101) with 4.9 single silanols per nm²: first InMe₃ binds at O–H and loses Me as CH₄; and in this step H₂S replaces the grafted group's Me with SH, releasing CH₄", "sort": "co-reactant's ligand exchange", "process": "Steps of this sort occur in a co-reactant's half-cycle of atomic layer deposition. These molecules and this surface are one of many combinations that were calculated for comparison, and need not be a working process.", "equation": "O–InMe₂* + H₂S → O–InMe(SH)* + CH₄", "notation": "A star marks what is bound to the surface. The atoms before a grafted atom count the surface's hydrogens that its ligands have taken, and it may be bonded to more. Me is methyl.", "surface": "α-cristobalite SiO₂(101) with 4.9 single silanols per nm², carrying the product of O–H* + InMe₃ → O–InMe₂* + CH₄. Its In atom is bonded to one O and one OH of the face's own", "molecules": ["InMe₃, trimethylindium (TMIn)", "H₂S, hydrogen sulfide", "CH₄, methane"], "series": [{"series": "on α-cristobalite SiO₂(101) with 4.9 single silanols per nm²: first MMe₃ binds at O–H and loses Me as CH₄; and in this step H₂S replaces the grafted group's Me with SH, releasing CH₄", "what_changes": "the central atom M", "here": "In"}, {"series": "on α-cristobalite SiO₂(101) with 4.9 single silanols per nm²: first InL₃ binds at O–H and loses L as HL; and in this step H₂S replaces the grafted group's L with SH, releasing HL", "what_changes": "the ligand L", "here": "Me"}, {"series": "on α-cristobalite SiO₂(101) with 4.9 single silanols per nm²: first a precursor of In binds at O–H and loses Me as CH₄; and in this step H₂S replaces the grafted group's Me with SH, releasing CH₄", "what_changes": "the rest of the precursor", "here": "InMe₃"}, {"series": "on α-cristobalite SiO₂(101) with 4.9 single silanols per nm²: first InMe₃ binds at O–H and loses Me as CH₄; and in this step HY replaces the grafted group's Me with Y, releasing CH₄", "what_changes": "the molecule HY", "here": "H₂S"}], "method": {"slab": "The slab was cut from the bulk crystal, with two sheets of tetrahedra. Its lowest layers are held at the bulk's places, and their cut bonds are capped with H. Its top was annealed with the learned potential PET-MAD-S 1.6, and r²SCAN+rVV10 then chose among several forms. The cell has r²SCAN+rVV10's own lattice constants. For this record DFT relaxed all but the 40 held atoms of the slab's 120 (InSi₃₂C₂H₂₁O₆₄), in a periodic cell of 12.86 by 12.86 Å at 99° (1.63 nm²) that is 25 Å high. Any DFT that went into making the slab beforehand, as for its lattice constants, was done in our DFT code, another plane-wave PAW code.", "dft": "Plane-wave PAW DFT in VASP 6.6.1, with a cutoff of 500 eV, the Γ point alone, Gaussian smearing of 0.01 eV and a dipole correction. Each gas is one molecule in a box, at the same cutoff. The PAW datasets are VASP's C_GW_new, H_GW, In_d, O_GW_new, S_h and Si, whose projectors are applied in real space on slabs. Structures were converged on r²SCAN+rVV10's own forces, to 0.03 eV/Å unless a doubt says otherwise, by our optimiser, in which a learned potential only chooses the next point. Each energy is then a single point from a fresh start, with its total moment held at a whole number. Where a closed shell on a slab had orbitals that polarise easily, or a narrow gap, a start with opposed moments was tried too, and a triplet if that won, if the gap was narrow or, in r²SCAN+rVV10, if one atom had filled and empty levels close together. A molecule with a small gap was tried at other total moments. Other methods began from r²SCAN+rVV10's moments, and on a slab kept an open shell's total. The lowest state is given, and that search can miss a lower one. The values in HSE06-D3(BJ), rev-vdW-DF2 and RPBE are such single points on r²SCAN+rVV10's structures, and not those methods' own minima or saddles. RPBE has no dispersion term, so can put a state that dispersion binds, as it does a large adsorbed molecule, far too high. Short launches in RPBE start each run, seed its spins, and print the charges of r²SCAN+rVV10's orbitals, which they then hold still. Their energies and forces, of which VASP can warn, aren't used.", "search": "Paths were searched with the potential PET-MAD (PET-MAD-S 1.6, learned from r²SCAN without spin), with D3(BJ) added. From 6 choices of reacting atoms it relaxed 203 poses with the bonds half made, tried to climb from 32 of them to saddles, and drove the bonds from 20 other starts, and found 49 paths, repeats included. The choices were of these sorts: at the grafted In, with the molecule's hydrogen going straight to the Me; at the grafted In, with the molecule's proton passed on by an OH bonded to one Si; at the grafted In, with the molecule's proton passed on by an OH bonded to one In and one Si. A second learned potential made 170 further searches for saddles and relaxed 200 poses of the adsorbed gas. The path that is given began as the second potential's proposal. 10 of the lowest paths were then tried in DFT. The record gives one that runs downhill from the gas if there is one, and otherwise the lowest, preferring those without side reactions. Each saddle has a negative curvature in DFT, and was followed down on both sides. A lower path, or another reaction altogether, may exist. Any barrier between the gas and the path's start wasn't searched for in DFT.", "clusters": "A value “on a cluster” is the slab's in HSE06-D3(BJ), plus the named method's less HSE06-D3(BJ)'s on C2H17InO3SSi2, which is cut from each structure around the reacting atoms, with H on its 7 cut bonds. A gas is its own cluster. Those runs are PySCF's, all-electron and scalar-relativistic (X2C), with density fitting and no counterpoise correction. The functionals are in x2c-TZVPPall with added diffuse functions, and the VV10 and rVV10 terms are evaluated on densities that were converged without them. CCSD(T) is on restricted Hartree–Fock orbitals in x2c-TZVPPall, with a frozen core, and without the empty natural orbitals that MP2 and HSE06 hardly fill. MP2 adds those orbitals and the step to x2c-QZVPPall with diffuse functions, without extrapolating. Whatever the cluster leaves out, such as most of a molecule's binding by dispersion, stays the hybrid's. As a test of the cut, the change from r²SCAN+rVV10 to HSE06-D3(BJ) in the barrier differs by 0.03 eV between cluster and slab, or 3% of that value. In six other cases, ωB97M-V's values on a cluster lay a mean 0.07 eV (6%) from its values on the whole slab in our DFT code, mostly binding more, and 0.19 eV (25%) for one adsorption.", "zero_point_terms": "They are harmonic, from the vibrations of 18 atoms at and around the reacting bonds, with all the others held. Each is for r²SCAN+rVV10's own states, and needn't suit a method whose value is between others. DFT's are from central differences of 0.03 Å, which soften the turning of an X–H, so that a free H₂'s or HF's reads up to about 200i cm⁻¹. "}, "known_errors": ["This sort of step missed our check against measurements. Against 4 measured apparent activation energies, of silanes with silica's OH and of water with Al–CH₃, with zero-point terms added, r²SCAN+rVV10 was off by 0.27 eV on average (31% of their mean size), and too low in 2. On the same structures the error was 0.26 eV (30%) in HSE06-D3(BJ), 0.28 eV (33%) in rev-vdW-DF2, 0.48 eV (56%) in RPBE. Of 5 differences over 0.3 eV between those cases, r²SCAN+rVV10 had the right sign in 3, and was off by 0.45 eV (55%) on average. One reference was measured in supercritical CO₂, and one is our slope through two measured rates. No barrier of a metal precursor, or on a nitride, was checked. As a rough test of energies, one molecule's ligand exchanges in r²SCAN+rVV10 released this share of a whole cycle's measured heat, which includes the film's condensation: 72% for Al₂O₃. These checks, and any counts of repeated searches, are from calculations in our DFT code, another code. On our DFT code's structures for 81 cases, VASP's barriers and energies differed from that code's by a mean 0.016 eV in r²SCAN+rVV10 (1.4% of their mean size), by 0.009 eV or less in HSE06-D3(BJ) and RPBE (under 1%), and by 0.031 eV in rev-vdW-DF2 (3%). In the 38 quickest of 64 cases that were repeated whole, r²SCAN+rVV10's values differed by a median 0.013 eV (1%). But three of those searches ended with another path or site, and had values up to fourfold, or 1.5 eV, apart.", "In 97 random steps of this kind, searched with one potential, a second search with twice the tries found a path more than 0.1 eV lower, or one with no barrier, in 16, where barriers averaged 0.9 eV. Three slower ones hadn't ended, and neither search can find a mechanism that wasn't among its routes.", "In our DFT code, a finer k-mesh moved barriers and reaction energies by under 0.01 eV on average (under 1%), and by 0.17 eV at most.", "Energies are electronic ones, extrapolated to no smearing, with no zero-point, thermal or entropy terms and no spin–orbit coupling. They hold for this slab and coverage, and the slab's size wasn't varied for this case."], "reacting_bonds": {"site_and_mechanism": "at the grafted In, with the molecule's proton passed on by an OH bonded to one Si", "bonds_to_form": ["In112–S121", "H122–O105", "H109–C113"], "bonds_to_break": ["S121–H122", "O105–H109", "In112–C113"]}, "outcome": "One saddle was found on the path.", "values": [{"quantity": "barrier", "definition": "The energy of the saddle less that of the adsorbed complex. The path itself starts 0.11 eV above the latter, and no barrier between those two was calculated.", "eV": {"r²SCAN+rVV10": 0.87, "CCSD(T) on a cluster": 1.14, "HSE06-D3(BJ)": 0.89, "rev-vdW-DF2": 0.91, "RPBE": 0.94, "ωB97M-V on a cluster": 1.06}, "agreement": "The slab's 3 methods with dispersion span 0.04 eV, or 5% of r²SCAN+rVV10's value.", "zero_point_term_to_add_eV": {"r²SCAN+rVV10": -0.08}}, {"quantity": "saddle's energy from the gas", "definition": "The energy of the saddle less that of the reactants apart. It's negative where the saddle lies below the gas's level.", "eV": {"r²SCAN+rVV10": 0.41, "CCSD(T) on a cluster": 0.71, "HSE06-D3(BJ)": 0.42, "rev-vdW-DF2": 0.5, "RPBE": 0.88, "ωB97M-V on a cluster": 0.63}, "agreement": "The slab's 3 methods with dispersion agree on the sign, and span 0.09 eV, or 22% of r²SCAN+rVV10's value. RPBE, without dispersion, has the same sign as r²SCAN+rVV10.", "zero_point_term_to_add_eV": {"r²SCAN+rVV10": -0.03}}, {"quantity": "reverse barrier", "definition": "The energy of the saddle less that of the path's end.", "eV": {"r²SCAN+rVV10": 1.77, "CCSD(T) on a cluster": 2.05, "HSE06-D3(BJ)": 1.83, "rev-vdW-DF2": 1.73, "RPBE": 1.91, "ωB97M-V on a cluster": 1.98}, "agreement": "The slab's 3 methods with dispersion span 0.10 eV, or 6% of r²SCAN+rVV10's value.", "zero_point_term_to_add_eV": {"r²SCAN+rVV10": -0.13}}, {"quantity": "adsorption energy", "definition": "The energy of the adsorbed complex less that of the reactants apart. It's negative where the gas binds, before it reacts. Only places near the reacting sites were searched.", "eV": {"r²SCAN+rVV10": -0.45, "CCSD(T) on a cluster": -0.43, "HSE06-D3(BJ)": -0.46, "rev-vdW-DF2": -0.41, "RPBE": -0.07, "ωB97M-V on a cluster": -0.43}, "agreement": "The slab's 3 methods with dispersion agree on the sign, and span 0.05 eV, or 11% of r²SCAN+rVV10's value. RPBE, without dispersion, has the same sign as r²SCAN+rVV10.", "zero_point_term_to_add_eV": {"r²SCAN+rVV10": 0.05}}, {"quantity": "reaction energy", "definition": "The energy of the products apart less that of the reactants apart. It's negative where the step releases energy. The surface after was relaxed from this path's end, and may not be in its lowest form.", "eV": {"r²SCAN+rVV10": -1.23, "CCSD(T) on a cluster": -1.2, "HSE06-D3(BJ)": -1.25, "rev-vdW-DF2": -1.12, "RPBE": -1.2, "ωB97M-V on a cluster": -1.21}, "agreement": "The slab's 3 methods with dispersion agree on the sign, and span 0.13 eV, or 11% of r²SCAN+rVV10's value. RPBE, without dispersion, has the same sign as r²SCAN+rVV10.", "zero_point_term_to_add_eV": {"r²SCAN+rVV10": 0.08}}, {"quantity": "reaction energy to the lowest product found", "definition": "The same equation's energy, to the lowest product of a separate search over sites and conformers, which a learned potential proposed and DFT relaxed. No path to that product was calculated. This case's series take this value. Its route or site, before it relaxed: at the grafted In, with the molecule's proton passed on by an OH bonded to one Si. In it O97 is bonded to H122 and Si73; In112 is bonded to O98, C113, O104 and S121; S121 is bonded to H123 and In112; H122 is bonded to O97.", "eV": {"r²SCAN+rVV10": -1.34, "HSE06-D3(BJ)": -1.35, "rev-vdW-DF2": -1.24, "RPBE": -1.26}, "agreement": "The slab's 3 methods with dispersion agree on the sign, and span 0.11 eV, or 8% of r²SCAN+rVV10's value. RPBE, without dispersion, has the same sign as r²SCAN+rVV10."}, {"quantity": "reaction energy before anything leaves", "definition": "The energy of the path's end less that of the reactants apart.", "eV": {"r²SCAN+rVV10": -1.36, "CCSD(T) on a cluster": -1.34, "HSE06-D3(BJ)": -1.41, "rev-vdW-DF2": -1.23, "RPBE": -1.04, "ωB97M-V on a cluster": -1.35}, "agreement": "The slab's 3 methods with dispersion agree on the sign, and span 0.18 eV, or 13% of r²SCAN+rVV10's value. RPBE, without dispersion, has the same sign as r²SCAN+rVV10.", "zero_point_term_to_add_eV": {"r²SCAN+rVV10": 0.1}}, {"quantity": "desorption energy of what leaves", "definition": "The energy of the products apart less that of the path's end. It includes the surface's relaxation afterwards, and no barrier to it was searched for.", "eV": {"r²SCAN+rVV10": 0.13, "CCSD(T) on a cluster": 0.14, "HSE06-D3(BJ)": 0.16, "rev-vdW-DF2": 0.11, "RPBE": -0.17, "ωB97M-V on a cluster": 0.14}, "agreement": "The slab's 3 methods with dispersion agree on the sign, and span 0.05 eV, or 38% of r²SCAN+rVV10's value. RPBE, without dispersion, has the opposite sign to r²SCAN+rVV10.", "zero_point_term_to_add_eV": {"r²SCAN+rVV10": -0.02}}], "rate_constants": {"about": "log₁₀ of rates in s⁻¹ over one saddle at one site, by harmonic transition-state theory. Each takes its method's energies, and r²SCAN+rVV10's quantum vibrations of the atoms that the zero-point terms cover, with those under 50 cm⁻¹ raised to that. The spread is that of the methods with dispersion. It isn't the whole error, since tunnelling, other paths, anharmonic motion and the other atoms' entropy are left out. None is given where a barrier is too low for the theory, or from a molecule that the method binds by under 3kT. They haven't been checked against measurements, and aren't rates of growth or etching.", "tables": [{"of": "From the gas over the saddle. It's for a free site and an ideal gas at 1 Torr, and holds while adsorbed molecules mostly desorb again. None is given where they would mostly fill the site.", "rates": [{"celsius": 100, "log10_per_second": {"r²SCAN+rVV10": -3.5, "CCSD(T) on a cluster": -7.6, "HSE06-D3(BJ)": -3.7, "rev-vdW-DF2": -4.8, "RPBE": -9.8, "ωB97M-V on a cluster": -6.5}, "spread_in_decades": 4.1}, {"celsius": 200, "log10_per_second": {"r²SCAN+rVV10": -2.4, "CCSD(T) on a cluster": -5.7, "HSE06-D3(BJ)": -2.6, "rev-vdW-DF2": -3.4, "RPBE": -7.4, "ωB97M-V on a cluster": -4.8}, "spread_in_decades": 3.3}, {"celsius": 300, "log10_per_second": {"r²SCAN+rVV10": -1.7, "CCSD(T) on a cluster": -4.4, "HSE06-D3(BJ)": -1.8, "rev-vdW-DF2": -2.5, "RPBE": -5.8, "ωB97M-V on a cluster": -3.6}, "spread_in_decades": 2.7}, {"celsius": 400, "log10_per_second": {"r²SCAN+rVV10": -1.2, "CCSD(T) on a cluster": -3.5, "HSE06-D3(BJ)": -1.3, "rev-vdW-DF2": -1.9, "RPBE": -4.7, "ωB97M-V on a cluster": -2.8}, "spread_in_decades": 2.3}]}, {"of": "From the adsorbed complex over the saddle. The molecule can desorb instead, so this doesn't rank gases by how readily they react.", "rates": [{"celsius": 100, "log10_per_second": {"r²SCAN+rVV10": 0.7, "CCSD(T) on a cluster": -3.0, "HSE06-D3(BJ)": 0.4, "rev-vdW-DF2": 0.1, "RPBE": null, "ωB97M-V on a cluster": -2.0}, "spread_in_decades": 3.7}, {"celsius": 200, "log10_per_second": {"r²SCAN+rVV10": 2.9, "CCSD(T) on a cluster": -0.1, "HSE06-D3(BJ)": 2.6, "rev-vdW-DF2": 2.4, "RPBE": null, "ωB97M-V on a cluster": 0.8}, "spread_in_decades": 3.0}, {"celsius": 300, "log10_per_second": {"r²SCAN+rVV10": 4.3, "CCSD(T) on a cluster": 1.9, "HSE06-D3(BJ)": 4.1, "rev-vdW-DF2": 3.9, "RPBE": null, "ωB97M-V on a cluster": 2.5}, "spread_in_decades": 2.4}, {"celsius": 400, "log10_per_second": {"r²SCAN+rVV10": 5.3, "CCSD(T) on a cluster": 3.2, "HSE06-D3(BJ)": 5.1, "rev-vdW-DF2": 4.9, "RPBE": null, "ωB97M-V on a cluster": 3.8}, "spread_in_decades": 2.1}]}, {"of": "Backwards from the path's end over the saddle. The molecule can desorb instead, so this doesn't rank gases by how readily they react.", "rates": [{"celsius": 100, "log10_per_second": {"r²SCAN+rVV10": -11.7, "CCSD(T) on a cluster": -15.6, "HSE06-D3(BJ)": -12.6, "rev-vdW-DF2": null, "RPBE": null, "ωB97M-V on a cluster": -14.5}}, {"celsius": 200, "log10_per_second": {"r²SCAN+rVV10": null, "CCSD(T) on a cluster": null, "HSE06-D3(BJ)": -7.9, "rev-vdW-DF2": null, "RPBE": null, "ωB97M-V on a cluster": null}}]}]}, "notes": ["HSE06-D3(BJ)'s exact exchange is on VASP's coarser grid (PRECFOCK = Fast). "], "states": {"about": "All of these are r²SCAN+rVV10's, unless a key names another method. An atom's number is its place in the cell, and a bonded neighbour is any atom within about 1.3 times the sum of the covalent radii, which at a saddle can be a mere contact. Energies count from the surface before the step, with any arriving gas far away. An imaginary wavenumber is from DFT's curvature along a direction that the optimiser's model gave, so its size is roughly a lower limit. Stiff vibrations are the harmonic ones above 1300 cm⁻¹, of the atoms around the reacting bonds alone. A slab's gap and edges are those of the whole thin slab at its k-points, surface states and underside included, so they aren't the material's own. Where a molecule has no bound empty level, its LUMO is a state of its box. The dipole is the whole cell's, and is positive where its positive end is on top. Bader's charges are from VASP's smooth valence density, in basins that critic2 found, and in tests lay up to 0.23 e from those of our DFT code (about 6% of Si's, and 10% of H's). ", "in_order": [{"state": "the surface before the step", "is": "a minimum", "lengths_Å": {"H109–C113": 2.89, "O105–H109": 0.98, "In112–C113": 2.14}, "bonded_neighbours_Å": {"O105": "H109 0.98, Si82 1.63", "H109": "O105 0.98", "In112": "O98 2.12, O104 2.44, C113 2.14, C117 2.14", "C113": "H116 1.09, H115 1.09, H114 1.09, In112 2.14"}, "bader_charges_e": {"O105": -1.5, "H109": 0.69, "In112": 1.4, "C113": -0.23}, "gap_eV": {"r²SCAN+rVV10": 5.19, "HSE06-D3(BJ)": 5.89}, "band_edges_from_the_vacuum_eV": {"r²SCAN+rVV10": {"highest_filled": -6.59, "lowest_empty": -1.4}, "HSE06-D3(BJ)": {"highest_filled": -7.14, "lowest_empty": -1.25}}, "dipole_e_Å": 0.17}, {"state": "the arriving gas", "is": "a molecule of H₂S", "lengths_Å": {"S121–H122": 1.34}, "stiff_vibrations_per_cm": [2692, 2705], "bonded_neighbours_Å": {"S121": "H122 1.34, H123 1.34", "H122": "S121 1.34"}, "bader_charges_e": {"S121": 0.12, "H122": -0.06}, "homo_lumo_gap_eV": {"r²SCAN+rVV10": 6.15, "HSE06-D3(BJ)": 6.45}}, {"state": "the adsorbed complex", "is": "a minimum off the path, the lowest that was found with the gas whole, which may lie at another site", "energy_eV": -0.45, "lengths_Å": {"S121–H122": 1.34, "S121–H103": 2.32, "H123–O98": 2.11}, "bonded_neighbours_Å": {"O98": "Si74 1.60, In112 2.14", "H103": "O100 0.98", "S121": "H122 1.34, H123 1.35", "H122": "S121 1.34", "H123": "S121 1.35"}, "bader_charges_e": {"O98": -1.52, "H103": 0.65, "S121": -0.01, "H122": 0.0, "H123": 0.05, "sum over the atoms from the gas": 0.03}, "gap_eV": {"r²SCAN+rVV10": 5.22, "HSE06-D3(BJ)": 5.91}, "dipole_e_Å": 0.16}, {"state": "the path's start", "is": "a minimum", "energy_eV": -0.35, "lengths_Å": {"In112–S121": 3.62, "H122–O105": 2.08, "H109–C113": 2.26, "S121–H122": 1.35, "O105–H109": 0.96, "In112–C113": 2.15}}, {"state": "the saddle", "is": "a saddle", "energy_eV": 0.41, "lengths_Å": {"In112–S121": 2.62, "H122–O105": 1.06, "H109–C113": 1.54, "S121–H122": 1.89, "O105–H109": 1.13, "In112–C113": 2.31}, "angles_deg": {"H122–S121–In112": 78, "C113–In112–S121": 102, "S121–H122–O105": 157, "H109–O105–H122": 100, "O105–H109–C113": 166, "In112–C113–H109": 76}, "imaginary_wavenumber_per_cm": 609, "bonded_neighbours_Å": {"O105": "H122 1.06, H109 1.13, Si82 1.67", "H109": "O105 1.13", "In112": "O98 2.05, C117 2.14, C113 2.31, S121 2.62", "C113": "H116 1.09, H115 1.10, H114 1.10, In112 2.31", "S121": "H123 1.34, In112 2.62", "H122": "O105 1.06"}, "bader_charges_e": {"O105": -1.45, "H109": 0.56, "In112": 1.47, "C113": -0.46, "S121": -0.46, "H122": 0.62}, "gap_eV": {"r²SCAN+rVV10": 5.15, "HSE06-D3(BJ)": 5.82}, "dipole_e_Å": 0.2, "other_bonds_since_the_reactants": "O104–In112 parted"}, {"state": "the path's end", "is": "a minimum", "energy_eV": -1.36, "lengths_Å": {"In112–S121": 2.46, "H122–O105": 0.97, "H109–C113": 1.09, "S121–H122": 2.86, "O105–H109": 3.32, "In112–C113": 4.48}, "bonded_neighbours_Å": {"O105": "H122 0.97, Si82 1.67, In112 2.41", "H109": "C113 1.09", "In112": "O98 2.01, O105 2.41, C117 2.13, S121 2.46", "C113": "H114 1.09, H116 1.09, H109 1.09, H115 1.09", "S121": "H123 1.34, In112 2.46", "H122": "O105 0.97"}, "bader_charges_e": {"O105": -1.46, "H109": 0.04, "In112": 1.51, "C113": 0.04, "S121": -0.43, "H122": 0.67}, "gap_eV": {"r²SCAN+rVV10": 5.12, "HSE06-D3(BJ)": 5.86}, "dipole_e_Å": 0.23, "other_bonds_since_the_reactants": "O105–In112 formed, and O104–In112 parted"}, {"state": "the surface after the step", "is": "a minimum", "lengths_Å": {"In112–S121": 2.46, "H122–O105": 0.98, "S121–H122": 2.92}, "stiff_vibrations_per_cm": [1435, 1439, 2668, 3044, 3140, 3168, 3598, 3748], "bonded_neighbours_Å": {"O105": "H122 0.98, Si82 1.66, In112 2.38", "In112": "O98 2.02, O105 2.38, C117 2.13, S121 2.46", "S121": "H123 1.34, In112 2.46", "H122": "O105 0.98"}, "bader_charges_e": {"O105": -1.49, "In112": 1.51, "S121": -0.42, "H122": 0.69}, "gap_eV": {"r²SCAN+rVV10": 5.12, "HSE06-D3(BJ)": 5.83}, "band_edges_from_the_vacuum_eV": {"r²SCAN+rVV10": {"highest_filled": -6.74, "lowest_empty": -1.62}, "HSE06-D3(BJ)": {"highest_filled": -7.3, "lowest_empty": -1.48}}, "dipole_e_Å": 0.17, "other_bonds_since_the_reactants": "O105–In112 formed, and O104–In112 parted"}, {"state": "the leaving gas", "is": "a molecule of CH₄", "lengths_Å": {"H109–C113": 1.09}, "bonded_neighbours_Å": {"H109": "C113 1.09", "C113": "H116 1.09, H114 1.09, H109 1.09, H115 1.09"}, "bader_charges_e": {"H109": 0.01, "C113": 0.01}, "homo_lumo_gap_eV": {"r²SCAN+rVV10": 9.67, "HSE06-D3(BJ)": 10.15}}]}, "structures": {"about": "Positions in Å of the reacting groups and the atoms that hold them, with the vacuum along +z. The slab is periodic in its plane, so two bonded atoms may be printed a cell apart. The minima and saddles are r²SCAN+rVV10's.", "the path's start": "Si82 3.38 2.77 12.78; O98 3.42 -1.29 13.81; O104 6.80 -1.35 14.10; O105 3.18 2.15 14.27; H109 3.97 1.85 14.72; In112 4.73 -1.36 15.43; C113 5.21 0.61 16.15; H114 5.68 1.21 15.35; H115 5.96 0.52 16.94; H116 4.35 1.14 16.57; C117 4.79 -3.40 16.07; S121 1.33 -0.20 15.89; H122 2.08 0.59 15.10; H123 1.21 0.75 16.83", "the saddle": "Si82 3.40 2.74 12.71; O98 3.42 -1.26 13.75; O104 6.84 -1.23 14.19; O105 3.30 2.13 14.27; H109 4.18 1.62 14.75; In112 4.11 -0.67 15.58; C113 5.41 1.24 15.60; H114 5.81 1.88 14.81; H115 6.25 0.58 15.83; H116 5.21 1.85 16.48; C117 4.75 -2.23 16.90; S121 1.70 0.31 15.87; H122 2.51 1.56 14.70; H123 1.87 1.11 16.94", "the path's end": "Si82 3.39 2.72 12.72; O98 3.36 -1.39 13.83; O104 7.00 -1.16 14.24; O105 3.11 2.02 14.21; H109 6.40 2.30 14.52; In112 3.38 -0.09 15.36; C113 6.90 2.69 15.41; H114 7.34 3.66 15.18; H115 7.69 2.00 15.71; H116 6.18 2.80 16.22; C117 5.03 0.06 16.70; S121 1.01 0.03 16.00; H122 2.18 2.14 14.47; H123 1.22 0.82 17.07"}, "run_times": ["search for the lowest product with the learned potential PET-MAD and D3(BJ), 2 runs (123 to 125 atoms): 361 to 471 s each on 16 vCPUs (AMD EPYC, Intel Xeon).", "first guesses at the step's saddles with the learned potential PET-MAD and D3(BJ), 2 runs (123 to 125 atoms): 330 to 348 s each on 16 vCPUs (Intel Xeon).", "relaxations with a learned potential, and not DFT, 3 runs (118 to 123 atoms): 27 to 48 s each on one shared H100.", "checks of the proposed structures with the learned potential PET-MAD and D3(BJ), 3 runs (123 to 125 atoms): 49 to 147 s each on 8 vCPUs (AMD EPYC, Intel Xeon).", "search for the step's paths with the learned potential PET-MAD and D3(BJ) (123 atoms): 3,884 s on 16 vCPUs (AMD EPYC).", "searches for saddles and their ends with a learned potential, and not DFT, 3 runs (123 atoms): 32 to 110 s each on one shared H100.", "single points of a molecule or a capped cluster in HSE06-D3(BJ), ωB97M-V, r²SCAN+rVV10, in a triple-zeta basis, in PySCF, 7 runs (3 to 26 atoms): 9 to 330 s each on 8 vCPUs (AMD EPYC, Intel Xeon).", "CCSD(T) of a molecule or a capped cluster in a triple-zeta basis, with MP2 in a quadruple-zeta one, in PySCF, 5 runs (21 to 26 atoms): 909 to 4,089 s each on 16 vCPUs (AMD EPYC, Intel Xeon).", "CCSD(T) of a molecule or a capped cluster in a triple-zeta basis, with MP2 in a quadruple-zeta one, in PySCF, 2 runs (3 to 5 atoms): 7 s each on 8 vCPUs (AMD EPYC)."]}